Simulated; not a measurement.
{"formula": "Ca4RhBi", "space_group": "C2/c", "property": "Bader charges", "method": {"name": "r²SCAN, with Bader's analysis of the density", "program": "our DFT code", "known_error": "In our tests on over 100 crystals, our DFT code's and VASP's mean charges of an element differed by 0.01 e in the median, and by about 0.3 e at most, in perchlorates, where our DFT code's match a calculation with all the electrons."}, "notes": ["A Bader charge is not an oxidation state: in a salt it's usually smaller, and in an alloy it also counts how the atoms share the space.", "Our own script averages the atoms' charges, and gives any maximum of the density on a bond between two like atoms of a non-metal or metalloid to those atoms.", "The values leave out spin–orbit coupling."], "caution": "Some of these results are doubtful; see the notes after them.", "values": {"mean_charges_e": null}, "structure": {"cell": {"a": 9.446, "b": 14.04, "c": 6.402, "beta": 118.51}, "sites": [["Ca", "8f", 0.1132, 0.1678, 0.0774], ["Ca", "8f", 0.2236, 0.4392, 0.3125], ["Rh", "4e", 0, 0.0014, 0.25], ["Bi", "4e", 0, 0.6338, 0.25]], "relaxed_in": "r²SCAN", "starting_structure": "a calculated one from the Alexandria database"}, "ground_state": {"method": "r²SCAN", "program": "our DFT code", "energy_above_hull_meV_per_atom": 41, "magnetic_order": "ferromagnetic", "kind_of_order_is_decided_in_this_method": false}, "notes_on_the_results": {"notes": ["A run for this analysis departs from the ground state's: a moment differs by 0.21 μB. So one of the two isn't converged, or they are in different states. For that reason its figures, which follow, don't count as the crystal's values.", "Bader charges, in e, as each element's mean: Ca +1.21, Rh −2.58 and Bi −2.26.", "The atoms' regions have mean volumes, in Å³, of: Ca 19.0, Rh 46.4 and Bi 64.0.", "The remaining notes are on the crystal's structure and ground state.", "The magnetic order is undecided, since a rougher run with opposed spins, which are slight within the atomic spheres, ended near or below parallel spins and wasn't followed up. DFT often gives a metal weak moments that the real one lacks, so this one's may not be real."]}, "run_times": {"this_property": ["Our DFT code, r²SCAN single point with Bader charges, 2 runs (12 atoms, 288 k-points, spin-polarised): 1.7 to 2.3 min each on 16 vCPUs (AMD EPYC)."]}}